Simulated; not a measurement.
{"formula": "Ag3AsS3", "space_group": "C2/c", "property": "spin–orbit splittings at the band edges", "method": {"name": "r²SCAN with spin–orbit coupling", "program": "dft", "known_error": "In our tests on 11 semiconductors with no atom heavier than tellurium, r²SCAN's split-off energies were typically 5% under the measured ones (in Carrier and Wei, arXiv:cond-mat/0403409), while its gaps are usually too narrow, and its spin splittings have had only one test against measurement (Sakano et al., arXiv:1205.3005)."}, "notes": ["The bands, and so the gap, were made self-consistent with spin–orbit coupling, with no atom moved.", "The crystal has an inversion, which with time reversal keeps every level twofold, so no band's spins are split.", "Coordinates of k are in the reciprocal axes of the conventional cell.", "The remaining notes are on the crystal's structure and ground state.", "r²SCAN puts Cu's and Ag's filled d levels too high, so such a compound's gap is typically 0.6 to 1.1 eV too narrow, and can close."], "structure": {"cell": {"a": 12.019, "b": 6.366, "c": 16.974, "beta": 110.05}, "sites": [["Ag", "8f", 0.0639, 0.0848, 0.4386], ["Ag", "8f", 0.1377, 0.4587, 0.3651], ["Ag", "8f", 0.133, 0.0355, 0.7133], ["As", "8f", 0.1493, 0.4424, 0.0732], ["S", "8f", 0.0769, 0.3558, 0.1755], ["S", "8f", 0.1584, 0.1965, 0.5863], ["S", "8f", 0.1589, 0.1438, 0.8583]], "relaxed_in": "r²SCAN", "starting_structure": "a measured one from the Crystallography Open Database"}, "values": {"r²SCAN_gap_without_the_coupling_eV": 2.0, "r²SCAN_gap_with_the_coupling_eV": 1.98, "valence_top_at": "Γ", "conduction_bottom_at": "zone-boundary point k = (0.5, 0.5, −0.5)", "valence_spin_splitting_meV": 0, "valence_spin_splitting_coefficient_α_eV_Å": 0, "conduction_spin_splitting_meV": 0, "conduction_spin_splitting_coefficient_α_eV_Å": 0}, "measured": ["Measured on Ag3AsS3 (R3c): band gap 2.0 eV (approximate)."], "ground_state": {"method": "r²SCAN", "program": "dft", "energy_above_hull_meV_per_atom": 0, "magnetic_order": "none"}, "notes_on_the_results": {"notes": ["Without the coupling, neither edge is a threefold level that lies clear of the other bands, so no split-off energy is given."]}, "run_times": {"this_property": ["r²SCAN+SOC single point with band energies (28 atoms, 15 k-points, with a search for the band edges over many further k-points): 46 s on 16 vCPUs (AMD EPYC)."]}}